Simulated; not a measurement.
{"formula": "Zn3BeO4", "space_group": "Pmn2_1", "property": "point defect", "of": {"defect": "Be on Zn's site", "site": ["Zn", "4b", 0.2476, 0.3283, 0.4979]}, "method": {"name": "r²SCAN supercell at one k-point, searched from several starting structures in PBEsol, corrected for its size, and set against HSE06's band edges", "program": "VASP 6.6.1, with our DFT code for the band edges and the permittivity, and pydefect 0.10.1 for the correction"}, "notes": ["O₂ is taken as no richer than at 1000 K and 1 bar, and all else is at 0 K.", "An electron that might trap itself beside it wasn't sought. Only the nearest neighbours are listed, so longer bonds may be left out. HSE06 often makes so wide a gap too narrow, by a few tenths of an eV or, in the widest, by over 2 eV, so levels may lie further from one edge or both than is given, and one just inside the true gap may be missed. The edges' error also passes into the formation energies of charged states, and of those with a shallow or localised carrier.", "The remaining notes are on the crystal's structure and ground state.", "The gap of an oxide of Zn, Cd, In or tetravalent Sn in r²SCAN is often half the real one."], "caution": "Some of these results are doubtful; see the notes after them.", "values": {"host_band_gap_eV": 3.48, "stable_charges": [0], "transition_levels": [], "formation_energy_with_fermi_level_at_valence_band_top_eV": {"0": 0.46}, "formation_energy_with_fermi_level_in_mid_gap_eV": 0.46, "growth_for_these_energies": {"favours_the_defect": "most", "chemical_potentials_from_elements_at_0_K_eV": {"Be": -4.86, "Zn": -2.17}, "in_equilibrium_with": ["the phases into which the crystal would decompose, in its place", "solid BeO from the Materials Project", "solid ZnO from the Materials Project"]}}, "structure": {"cell": {"a": 6.163, "b": 5.35, "c": 5.011}, "sites": [["Zn", "2a", 0, 0.1536, 0], ["Zn", "4b", 0.2476, 0.3283, 0.4979], ["Be", "2a", 0, 0.8273, 0.4966], ["O", "2a", 0, 0.1199, 0.6066], ["O", "2a", 0, 0.8229, 0.1689], ["O", "4b", 0.2231, 0.6817, 0.6047]], "relaxed_in": "r²SCAN", "starting_structure": "a calculated one from the Alexandria database"}, "ground_state": {"method": "r²SCAN", "program": "our DFT code", "energy_above_hull_meV_per_atom": 23, "magnetic_order": "none"}, "notes_on_the_results": {"notes": ["Charges from +2 to −2 were calculated, in a supercell of 64 atoms whose images lie 9.6 Å apart. There, at one mean-value k-point, away from Γ, VASP relaxed 17 defect structures with PBEsol, and then, with r²SCAN, the best at each charge that the defect held. A relaxation stops, often at its first step in the second functional, once it is predicted to gain under 4 meV more in the first or 8 meV in the second, and that gain is counted. One that runs out of steps may have up to 50 meV left. The size correction (after Kumagai and Oba) uses a static permittivity of 8.3 to 9.0 by axis. Of two sites it is on the one that is lowest at a charge of 0, by 0.18 eV in PBEsol. Its other charges were started only there, and on another site its levels may differ.", "Aligned by the mean electrostatic potential, HSE06's valence-band top lies 0.93 eV below r²SCAN's, and its conduction-band bottom 0.34 eV above r²SCAN's, whose gap is 2.22 eV with the supercell's settings. Unless it is said below, a deep level stays put while those edges move, so its depth changes by that edge's shift.", "The defect is neutral at every Fermi level, with no level in the gap.", "At a charge of 0, it has 4 O at 1.68 to 1.73 Å, where Zn had 4 O at 1.95 to 1.98 Å.", "These energies put the crystal 23 meV per atom above its competing phases of other formulas, which is within the functional's error, so it is taken as level with them, which narrows the chemical potentials' range or fixes them.", "With the Fermi level at the valence-band top, the formation energy is 1.62 eV at a charge of +2. By these runs that charge is never stable, and in a larger cell the defect may not keep it.", "The remaining notes are on the crystal's structure and ground state.", "Learned potentials relaxed some other structures of this formula and put them higher, and DFT didn't calculate them, so one may still be lower."], "on_the_method": {"known_error": "This sort of defect wasn't checked systematically, but donors' levels deeper than 0.1 eV were 0.4 eV from measured ones on average, and anion vacancies' 0.6 eV; formation energies were 0.5 eV off for Schottky and Frenkel pairs, nearly all in halides, and a like calculation of neutral oxygen vacancies was 0.8 eV off."}}, "run_times": {"this_property": ["Our DFT code, r²SCAN single point (16 atoms, 72 k-points): 12 s on 4 vCPUs (AMD EPYC).", "Our DFT code, HSE06 single point (16 atoms, 64 k-points): 37 s on 16 vCPUs (AMD EPYC).", "Our DFT code, r²SCAN single point with band energies (16 atoms, 108 k-points, bands at 4 k-points): 17 s on 4 vCPUs (AMD EPYC).", "Our DFT code, r²SCAN DFPT Γ-point phonons, permittivity and Born charges with their ground state (16 atoms, 96 k-points, further k-points of its own for the field's response): 62 s on 16 vCPUs (AMD EPYC).", "pydefect, finite-size charge corrections, 16 runs: 2 to 3 s each on 4 vCPUs (AMD EPYC), summing to 41 s.", "Its runs, timed or not, include those on the perfect crystal, and any on an element, but not those behind its hull of competing phases."]}}